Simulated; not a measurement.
{"formula": "AgCuAl2Se4", "space_group": "I-42m", "property": "quasiparticle band gap", "method": {"name": "G₀W₀ from r²SCAN with the DFT code's correction for the incomplete basis, without phonons or spin–orbit coupling, but for the values that name the coupling", "program": "The DFT code, with the basis correction from", "known_error": "In our tests on 40 compounds of Cu, G₀W₀ from r²SCAN with the basis correction and the self-energy's diagonal alone missed 26 measured band gaps by 0.3 eV on average (by 14% in the median) and by 0.8 at worst, and was too wide in 6 and too narrow in 20. It lay from 0.19 eV below to 0.78 eV above the 14 measured optical gaps, which excitons can lower, and differed from them by 7% in the median. Spin–orbit coupling was included in those tests."}, "notes": ["For the gap with spin–orbit coupling, each band edge is moved as the coupling moves it in r²SCAN.", "Excitons absorb light below this gap: by some tens of meV in a covalent semiconductor, by up to several tenths of an eV in an oxide, and by 1 to 4 eV where molecular ions or separate groups, such as NO₂⁻ or VO₄³⁻, hold them."], "values": {"band_gap_eV": 2.02, "gap_type": "direct", "valence_top_at": "Γ", "conduction_bottom_at": "Γ", "least_direct_gap_eV": 2.02, "numerical_error_eV": 0.25, "quasiparticle_weight_at_valence_top": 0.74, "quasiparticle_weight_at_conduction_bottom": 0.8, "gap_between_the_same_states_in_r²SCAN_eV": 1.09, "gap_between_the_same_states_with_bare_exchange_eV": 9.2, "band_gap_with_spin_orbit_eV": 1.98, "least_direct_gap_with_spin_orbit_eV": 1.98}, "structure": {"cell": {"a": 5.595, "c": 11.775}, "sites": [["Ag", "2a", 0, 0, 0], ["Cu", "2b", 0, 0, 0.5], ["Al", "4d", 0, 0.5, 0.25], ["Se", "8i", 0.2346, 0.2346, 0.368]], "relaxed_in": "r²SCAN", "starting_structure": "a calculated one from the Alexandria database"}, "ground_state": {"method": "r²SCAN", "program": "dft", "energy_above_hull_meV_per_atom": 34, "band_gap_eV": 1.09, "magnetic_order": "none"}, "notes_on_the_results": {"notes": ["On 75 k-points, with the screening and the empty bands cut off at 100 eV, G₀W₀'s gap is an unconverged 1.62 eV between the final edge states. Extrapolating the mesh, from 32 and 75 points, changes that by +0.03 eV. The DFT code's own correction for the incomplete basis, taken from two further runs on that finer mesh, one without it and one with it and with the program's own choice of bands and screening cutoff, changes it by +0.38 eV. The numerical error is about ±0.25 eV, mostly from the basis. The basis's share of that error isn't measured for this crystal, but is taken as 40% of the correction, and at least 0.25 eV.", "The compact d levels of Ag and Cu converge very slowly with the basis in GW, so where they form a band edge, the gap rests on the DFT code's correction for that basis, and may be off by a few tenths of an eV.", "As is usual, this G₀W₀ takes only the self-energy's diagonal, and linearises the quasiparticle equation. The weights Z are from the runs without the basis correction.", "The DFT code gives the quasiparticle levels and their correction for the basis, and our own scripts extrapolate them in k-points and interpolate them onto a denser mesh of k-points."]}, "run_times": {"this_property": ["G₀W₀@r²SCAN quasiparticle energies with their ground state (8 atoms, 32 k-points, 472 bands, 100 eV screening cutoff): 25 s on 4 vCPUs (AMD EPYC).", "G₀W₀@r²SCAN quasiparticle energies with their ground state (8 atoms, 75 k-points, 472 bands, 100 eV screening cutoff): 21 s on 16 vCPUs (AMD EPYC).", "r²SCAN single point with band energies (8 atoms, 75 k-points, bands at 15 k-points): 9 s on 4 vCPUs (AMD EPYC).", "G₀W₀@r²SCAN quasiparticle energies without the basis correction, with their ground state (8 atoms, 75 k-points, 472 bands, 100 eV screening cutoff): 64 s on 4 vCPUs (Intel Xeon).", "G₀W₀@r²SCAN quasiparticle energies with the basis correction, with their ground state (8 atoms, 75 k-points, 301 bands, 100 eV screening cutoff): 56 s on 4 vCPUs (Intel Xeon).", "r²SCAN+SOC single point with band energies (8 atoms, 75 k-points, with a search for the band edges over many further k-points): 13 s on 16 vCPUs (AMD EPYC).", "Together these used 19 vCPU-minutes."]}}